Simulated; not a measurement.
{"formula": "TlMnAs3S6", "space_group": "P31c", "property": "magnetocrystalline anisotropy and orbital moments", "method": {"name": "r²SCAN with spin–orbit coupling, in the projected form, by second variation, without the spins' canting", "program": "dft", "known_error": "On insulators with first-row d³ or high-spin d⁵ ions in our tests, it missed the measured anisotropy by up to 0.35 meV per magnetic atom. On eight of those in the DFT code, second variation missed by up to 0.13 meV, which was half of that crystal's measured value, and gave the wrong sign for one with a tiny anisotropy. r²SCAN has no unique form for spins that can tilt. On 60 random magnets with small cells, in the DFT code but with older PAW data and coarser k-meshes, the spin–orbit part in its multicollinear form, which we trust less, differed from the projected form's by a median of 21%, and had the other sign for 6."}, "notes": ["With so heavy an element, second variation can be a third off a self-consistent result.", "The anisotropy is for 0 K, and includes the dipolar energy. We haven't tested the orbital moments against measurements.", "The remaining notes are on the crystal's structure and ground state.", "r²SCAN can choose the wrong magnetic order, or give one to a crystal that really has none."], "caution": "The crystal's structure or ground state is in some doubt; see the notes after the results.", "structure": {"cell": {"a": 9.848, "c": 6.467}, "sites": [["Tl", "2b", "1/3", "2/3", 0], ["Mn", "2a", 0, 0, 0.2302], ["As", "6c", 0.0784, 0.3686, 0.4336], ["S", "6c", 0.0344, 0.4966, 0.7033], ["S", "6c", 0.1163, 0.2402, 0.9823]], "relaxed_in": "r²SCAN", "starting_structure": "a measured one from the Crystallography Open Database"}, "values": {"anisotropy_constant_MJ_per_m3": -0.1, "anisotropy_energy_meV_per_magnetic_atom": -0.18, "easy_plane_at_right_angles_to": "c", "direction_is_clear_of_the_known_error": false, "orbital_moments_μB": {"spins along c": {"Mn": 0.004}, "spins along a": {"Mn": 0.005}}}, "ground_state": {"method": "r²SCAN", "program": "dft", "energy_above_hull_meV_per_atom": 4, "magnetic_order": "antiferromagnetic"}, "notes_on_the_results": {"notes": ["In the calculated order, spins are opposed in all of the Mn–Mn pairs at 3.23 Å. The real crystal's pattern can be another.", "Spin–orbit coupling is added to the collinear state by second variation. In r²SCAN the spin moments within atomic spheres are Mn ±4.34 μB. Without spin–orbit coupling, and on a rough k-mesh, the gap is about 1.7 eV.", "The spins come out lying in the plane at right angles to c. Along c they cost 0.178 meV per magnetic atom more, so K = −0.105 MJ/m³. In our tests on insulators semilocal functionals have missed by as much as this K, so which direction is easiest is in some doubt. The order has less symmetry than the crystal, and this is for the domain whose spins are reversed by the shortest step along [110] and kept by that along a.", "In meV per magnetic atom, the energy along a less that along c is made of −0.090 from spin–orbit coupling in second variation and −0.087 from the dipolar fields between the atoms (without a sample's shape). Half the change in each element's spin–orbit energy is Tl +0.006, Mn −0.047, As −0.017, S −0.032. That splits what two elements cause together equally between them, and would add up to the first part if second order were exact.", "Orbital moments are means over a site's atoms, projected on orthogonalised (Löwdin) atomic orbitals, in second variation, and positive where parallel to the atom's spin.", "The dipolar part is summed over the spin density of the run without spin–orbit coupling. It leaves out each atom's field on itself, taking an atom to be all the points that lie nearest to it. With touching spheres as the atoms, it would be −0.089 meV per magnetic atom, in place of −0.087.", "In its projected form, r²SCAN sees the spin density only along the direction that is being tested, so a tilt of the spins away from that direction has no exchange field. Symmetry lets the spins cant when they lie along some of these directions. The projected form leaves out the energy of that canting, which can exceed the whole anisotropy, and reverse its sign. Second variation in the multicollinear form, which includes canting but can also give an ion a false anisotropy, above all one of spin ½, would make the whole energy along a less that along c −0.184 meV per magnetic atom, in place of −0.178.", "The finest k-mesh has 96 points, with a smearing of 0.05 eV. The directions are compared by their free energies at that smearing. The PAW data and the cutoff, of 528 eV, are the defaults of the DFT code.", "The remaining notes are on the crystal's structure and ground state.", "Without a U, the gap in r²SCAN of a compound with moments on an open d shell can be several times too narrow."]}, "run_times": {"this_property": ["r²SCAN single point (44 atoms, 12 k-points, spin-polarised): 40 s on 16 vCPUs (Intel Xeon).", "NumPy and SciPy, dipolar sum over the spin density: 32 s on 16 vCPUs (Intel Xeon).", "r²SCAN single point with force-theorem magnetic anisotropy, continued from the converged state, 3 runs (44 atoms, 12 k-points, spin-polarised): from 2.8 min to 12 min (96-point k-mesh for the non-self-consistent bands) on 16 vCPUs (Intel Xeon), summing to 25 min.", "Together these used 6.9 vCPU-hours."]}}